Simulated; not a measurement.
{"material": "amorphous Ge₂₁As₁₃Se₆₆", "family": "chalcogenide glasses", "design": {"Ge": 21, "As": 13, "Sb": 0, "Si": 0, "Ga": 0, "chalcogens": {"Se": 100}}, "nominal_atomic_percent": {"Ge": 21, "As": 13, "Se": 66.0}, "method": "A learned potential (a NEP fitted to r²SCAN-D3) cooled 16 melts of about 400 atoms from 1400 K at 0.5 K/ps in LAMMPS. The melts were cooled under 0.1 GPa, which was then released. The densities and neighbours are the potential's, at 300 K, over the 16 that stayed amorphous. The mean coordination counts an atom's neighbours, which lie within 1.18 times the sum of the covalent radii. The neighbours are counted in the same way. The rest are means over small cells, which the potential quenched faster. r²SCAN-D3 in the DFT code relaxed the atoms without spin, in a cell whose volume the potential had set, and HSE06 was run on the result. A gap lies between a cell's highest filled and lowest empty levels at Γ. The gap without tail states leaves about four orbitals per hundred atoms out of each band. The formation energy is from the elements' crystals, with no correction. The quench is many orders of magnitude faster than any real melt's, and the glass has no hydrogen or pores, so a deposited film may be denser or lighter. This composition may crystallise or unmix when it is really melted. In tests r²SCAN-D3 lowered the potential's resting cells by 20 to 75 meV/atom, so the potential's structures are approximate.", "check_against_measurements": {"summary": "This method's density was compared with 44 bulk chalcogenide glasses. It was 5% low on average and 12% low at worst, and a change between any two was off by 4.4% (root mean square). Between like glasses of one series it did no better than keeping the volume of an atom constant. The error follows the composition, for a reason that is unchecked. Ge–As–Se glasses with at most 25% Ge and at least 60% Se were 6 to 10% too light and GeS₂ 12%, while selenides with 33 to 40% Ge were within 2%, glasses with Ga within about 3%, and tellurides 0 to 5% too light. The number density is the same quantity over the known mean mass, so it has the same errors. No deposited film was compared, and nor was any gap, formation energy or coordination number.", "properties": {"density": {"bar": "met", "least_change_taken_as_resolved": "13%"}, "number density": {"bar": "met", "least_change_taken_as_resolved": "13%"}}}, "density_g_per_cm3": {"mean": 4.003, "standard_error": 0.011}, "atoms_per_nm3": {"mean": 31.265, "standard_error": 0.085}, "mean_coordination": {"mean": 2.559, "standard_error": 0.002}, "formation_energy_ev_per_atom": {"mean": -0.134, "standard_error": 0.005}, "r2scan_gap_ev": {"mean": 1.297, "standard_error": 0.107}, "r2scan_gap_without_tail_states_ev": {"mean": 1.841, "standard_error": 0.047}, "hse06_gap_ev": {"mean": 1.826, "standard_error": 0.121}, "hse06_gap_without_tail_states_ev": {"mean": 2.42, "standard_error": 0.052}, "each_glass_density_g_per_cm3": [4.067, 4.001, 4.071, 3.957, 3.966, 4.007, 3.915, 3.938, 4.005, 4.045, 4.027, 3.99, 4.041, 3.995, 4.003, 4.028], "neighbours": {"As": {"As": {"number": 0.113, "distance_angstrom": 2.542}, "Ge": {"number": 0.053, "distance_angstrom": 2.497}, "Se": {"number": 2.84, "distance_angstrom": 2.438}}, "Ge": {"As": {"number": 0.033, "distance_angstrom": 2.497}, "Ge": {"number": 0.004, "distance_angstrom": 2.719}, "Se": {"number": 3.958, "distance_angstrom": 2.389}}, "Se": {"As": {"number": 0.559, "distance_angstrom": 2.438}, "Ge": {"number": 1.259, "distance_angstrom": 2.389}, "Se": {"number": 0.195, "distance_angstrom": 2.367}}}, "small_cells": {"asked": 6, "relaxed": 6, "with_hse06": 6, "whose_relaxation_ended_early": 0, "with_crystalline_order": 0}, "run_times": ["a learned potential's quench at 0.5 K/ps in LAMMPS, 4 melts to a run, 4 runs (400 atoms): 4,721 to 5,081 s each on 4 vCPUs (AMD EPYC, Intel Xeon).", "a learned potential's quench of 6 small cells in LAMMPS (80 atoms): 249 s on 4 vCPUs (Intel Xeon).", "r²SCAN-D3 relaxation, 6 runs (77 to 80 atoms): 118 to 371 s each on 16 vCPUs (AMD EPYC, Intel Xeon).", "r²SCAN-D3 single point, 6 runs (77 to 80 atoms): 10 to 36 s each on 16 vCPUs (AMD EPYC, Intel Xeon).", "HSE06 single point, 6 runs (77 to 80 atoms): 26 to 36 s each on 16 vCPUs (AMD EPYC)."]}